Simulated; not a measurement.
{"material": "Hf0.5Zr0.5O2 with Yb on 6.25% of the cation sites and compensating vacancies on 1.56% of the O sites, stress-free", "series": ["Hf0.5Zr0.5O2 with 2 X on cation sites and 1 anion vacancy, in a cell of 32 formula units, stress-free: the element X changes", "Fluorite oxides with 2 Yb on cation sites and 1 anion vacancy, in a cell of 32 formula units, stress-free: the host changes", "Hf0.5Zr0.5O2 with 2n Yb on cation sites and n anion vacancies, in a cell of 32 formula units, stress-free: the number n changes"], "method": "Plane-wave PAW DFT in our DFT code, with static nuclei, in a neutral periodic cell of 32 formula units, Hf15Zr15Yb2O63. Structures were searched with the learned potential PET-MAD, which also proposed the steps, and relaxed on r²SCAN+rVV10's forces at the k-point (¼, ¼, ¼). Values in r²SCAN, PBEsol and LDA are each relaxed again in that functional, on its own lattice, and HSE06's are single points on the r²SCAN+rVV10 structures. Energies, gaps and charges are taken on four k-points that include Γ, after a search for lower electronic states, which also tries spin in the main method, and in the others if the gap is narrow. A gap is between the last filled and the first empty level there, a defect's included. The smooth cutoff is centred at 570 eV, or 510 eV in HSE06. The cell's edges are free and its angles held, but for the monoclinic phase's own. The polar phase's long axis is a, its polar and spacer layers alternate along b, and its polar axis is c. Space groups are those of the pure oxides. Each phase was tested for a plateau by relaxing its atoms further, towards 0.001 eV/Å, and then its cell if they moved, and any fall of over 0.5 meV per formula unit was kept. The cations are in one fixed quasi-random arrangement. The 4f shell of Yb is held in the core. Coordinations are Hoppe's effective ones, with their weighted bond lengths. PET-MAD tried each compensating vacancy or guest anion on each site in turn, separately in each stress-free phase. The search for the tetragonal phase leans against forms in which Hf and Zr lose their eighth bond, and of two searches for a sevenfold phase, one that keeps it whole is preferred to one that half collapses. Two cells' levels are lined up by the mean electrostatic potential at their O atoms. There is no vibrational, surface or interface energy.", "known_errors": ["The checks against measurements give mean differences, for r²SCAN+rVV10 unless another method is named. Our marks were set beforehand. A value's is in brackets, and changes between compositions or stresses have to be within 50% of their size, with 80% going the right way.", "The polar phase's lattice constants, against measured ones of HfO2 with Ce, Y or Zr and of ZrO2: 0.6% off on 16 values (mark 1%). This met our marks.", "The HSE06 gap, against a film of Hf0.5Zr0.5O2: 6% too high on 1 value (mark 10%). This met our marks.", "The tetragonal phase's energy over the monoclinic's at 0 K, against the heats of that change in hot HfO2 and ZrO2: 28% too high on 2 values (mark 30%); the change is 98% off. This missed our marks.", "Whether the dopants with which one lab found a high remanent polarisation (Y, La, Sr, Ba, Nd, Sm and Er) favour polar over monoclinic HfO2, at 6.25%, more than those with a low one (Al, Ga, In, Mg, Co and Ni): 42 of 42 pairs go the right way. This met our marks. The order within either group wasn't tested.", "Which way HfO2's phases move with more Y, Sr, Ba, Mg or Ce, against experiment: 5 of 6 go the right way. This met our marks. The wrong one is Mg's.", "Other dopants weren't checked, nor the effects of vacancies or strain.", "VASP's r²SCAN+rVV10 differs by 6% on 23 energies (of 36 meV per formula unit on average).", "In undoped crystals, on 33 energies (of 47 meV per formula unit on average), the differences from the RPA are 6% for r²SCAN+rVV10, 33% for r²SCAN, 13% for PBEsol, 35% for LDA and 50% for HSE06.", "A doped cell's stress-free phases are searched twice, the second time harder. So a lower form may remain.", "Another quasi-random arrangement of the dopants changed 84 energies between phases by 24% on average, and 28 meV per formula unit at most."], "energy_over_the_polar_phase_meV_per_formula_unit": {"monoclinic (P2₁/c)": {"r²SCAN+rVV10": -31.0, "r²SCAN": -47.4, "PBEsol": -47.8, "LDA": -35.9, "HSE06": -57.7, "methods_agree_on_the_sign": "yes"}, "antipolar orthorhombic (Pbca)": {"r²SCAN+rVV10": -13.4, "r²SCAN": -10.0, "PBEsol": -10.7, "LDA": -12.5, "HSE06": -7.2, "methods_agree_on_the_sign": "yes"}, "tetragonal (P4₂/nmc)": {"r²SCAN+rVV10": 21.3, "r²SCAN": 27.1, "PBEsol": 20.5, "LDA": 4.6, "HSE06": 24.6, "methods_agree_on_the_sign": "yes"}}, "lowest_of_these": {"r²SCAN+rVV10": "monoclinic", "r²SCAN": "monoclinic", "PBEsol": "monoclinic", "LDA": "monoclinic", "HSE06": "monoclinic"}, "r²SCAN+rVV10_over_the_polar_phase_in_two_other_quasi_random_arrangements_searched_once_meV_per_formula_unit": [{"monoclinic": -36.8, "antipolar": -16.0, "tetragonal": 19.3}, {"monoclinic": -33.6, "antipolar": -14.0, "tetragonal": 17.7}], "changes": {"from": "Hf0.5Zr0.5O2, stress-free", "the monoclinic (P2₁/c) phase's energy over the polar phase's, in meV per formula unit": {"r²SCAN+rVV10": 7.9, "r²SCAN": 8.3, "PBEsol": 8.6, "LDA": 8.3, "HSE06": 7.9, "methods_agree_on_the_sign": "yes"}, "the antipolar orthorhombic (Pbca) phase's energy over the polar phase's, in meV per formula unit": {"r²SCAN+rVV10": 3.4, "r²SCAN": 3.0, "PBEsol": 3.3, "LDA": 3.4, "HSE06": 3.3, "methods_agree_on_the_sign": "yes"}, "the tetragonal (P4₂/nmc) phase's energy over the polar phase's, in meV per formula unit": {"r²SCAN+rVV10": -32.6, "r²SCAN": -29.3, "PBEsol": -30.0, "LDA": -34.6, "HSE06": -29.6, "methods_agree_on_the_sign": "yes"}, "the polar phase's gap, in eV": {"r²SCAN+rVV10": -0.79, "r²SCAN": -0.71, "PBEsol": -0.64, "LDA": -0.69, "HSE06": -0.81, "methods_agree_on_the_sign": "yes"}, "the polar phase's last filled and first empty levels, in eV": {"HSE06": [0.0, -0.8]}}, "phases": {"polar orthorhombic (Pca2₁)": {"search": "PET-MAD relaxed 91 starts, of which 90 kept this phase, and r²SCAN+rVV10 refined 18.", "r²SCAN+rVV10": {"a_b_c_A": [5.257, 5.051, 5.087], "volume_per_cation_site_A3": 33.77, "by_element": {"Yb": {"coordination": 6.3, "bond_A": 2.228, "bader_charge_e": 2.2}, "Hf": {"coordination": 6.7, "bond_A": 2.131, "bader_charge_e": 2.73}, "Zr": {"coordination": 6.6, "bond_A": 2.142, "bader_charge_e": 2.69}, "O": {"coordination": 3.4, "bond_A": 2.139, "bader_charge_e": -1.36}}, "mean_anion_shifts_from_fluorite_A": {"tetragonal_along_a": 0.343, "polar_along_c": 0.273, "antipolar_along_c": 0.269}, "rms_shift_from_the_pure_phase_A": 0.09}, "r²SCAN": {"a_b_c_A": [5.274, 5.063, 5.102]}, "PBEsol": {"a_b_c_A": [5.249, 5.046, 5.08]}, "LDA": {"a_b_c_A": [5.203, 5.009, 5.038]}, "gap_eV": {"r²SCAN+rVV10": 3.79, "r²SCAN": 3.87, "PBEsol": 3.39, "LDA": 3.36, "HSE06": 4.91}, "lowest_sites_found": [{"what": "anion vacancy", "bonded_sites": ["Hf", "Yb", "Zr"], "nearest_dopant_A": 2.0}]}, "monoclinic (P2₁/c)": {"search": "PET-MAD relaxed 91 starts, of which 91 kept this phase, and r²SCAN+rVV10 refined 18.", "r²SCAN+rVV10": {"a_b_c_A": [5.296, 5.133, 5.205], "angles_deg": [90.0, 90.0, 99.1], "volume_per_cation_site_A3": 34.94, "by_element": {"Yb": {"coordination": 6.3, "bond_A": 2.212, "bader_charge_e": 2.19}, "Hf": {"coordination": 6.7, "bond_A": 2.126, "bader_charge_e": 2.72}, "Zr": {"coordination": 6.6, "bond_A": 2.139, "bader_charge_e": 2.68}, "O": {"coordination": 3.4, "bond_A": 2.137, "bader_charge_e": -1.35}}}, "r²SCAN": {"a_b_c_A": [5.327, 5.154, 5.205], "angles_deg": [90.0, 90.0, 99.3]}, "PBEsol": {"a_b_c_A": [5.299, 5.134, 5.195], "angles_deg": [90.0, 90.0, 99.4]}, "LDA": {"a_b_c_A": [5.244, 5.088, 5.161], "angles_deg": [90.0, 90.0, 99.4]}, "gap_eV": {"r²SCAN+rVV10": 3.81, "r²SCAN": 3.87, "PBEsol": 3.41, "LDA": 3.36, "HSE06": 4.94}, "last_filled_and_first_empty_levels'_shifts_from_the_polar_phase_eV": {"HSE06": [0.03, 0.06]}, "lowest_sites_found": [{"what": "anion vacancy", "bonded_sites": ["Hf", "Yb", "Zr"], "nearest_dopant_A": 2.0}]}, "antipolar orthorhombic (Pbca)": {"search": "PET-MAD relaxed 91 starts, of which 91 kept this phase, and r²SCAN+rVV10 refined 18.", "r²SCAN+rVV10": {"a_b_c_A": [5.248, 5.025, 5.09], "volume_per_cation_site_A3": 33.56, "by_element": {"Yb": {"coordination": 6.4, "bond_A": 2.228, "bader_charge_e": 2.2}, "Hf": {"coordination": 6.8, "bond_A": 2.133, "bader_charge_e": 2.73}, "Zr": {"coordination": 6.7, "bond_A": 2.146, "bader_charge_e": 2.69}, "O": {"coordination": 3.4, "bond_A": 2.141, "bader_charge_e": -1.36}}}, "r²SCAN": {"a_b_c_A": [5.258, 5.039, 5.104]}, "PBEsol": {"a_b_c_A": [5.241, 5.02, 5.083]}, "LDA": {"a_b_c_A": [5.201, 4.98, 5.04]}, "gap_eV": {"r²SCAN+rVV10": 3.91, "r²SCAN": 4.0, "PBEsol": 3.51, "LDA": 3.47, "HSE06": 5.03}, "last_filled_and_first_empty_levels'_shifts_from_the_polar_phase_eV": {"HSE06": [-0.1, 0.02]}, "lowest_sites_found": [{"what": "anion vacancy", "bonded_sites": ["Hf", "Yb", "Zr"], "nearest_dopant_A": 2.0}]}, "tetragonal (P4₂/nmc)": {"search": "PET-MAD relaxed 91 starts, of which 91 kept this phase, and r²SCAN+rVV10 refined 18.", "r²SCAN+rVV10": {"a_b_c_A": [5.164, 5.076, 5.082], "volume_per_cation_site_A3": 33.3, "by_element": {"Yb": {"coordination": 7.6, "bond_A": 2.29, "bader_charge_e": 2.24}, "Hf": {"coordination": 6.6, "bond_A": 2.138, "bader_charge_e": 2.73}, "Zr": {"coordination": 6.9, "bond_A": 2.162, "bader_charge_e": 2.7}, "O": {"coordination": 3.4, "bond_A": 2.157, "bader_charge_e": -1.36}}, "rms_shift_from_the_pure_phase_A": 0.12, "share_of_Hf_and_Zr_with_eight_bonds_of_those_that_vacancies_allow": 0.99}, "r²SCAN": {"a_b_c_A": [5.189, 5.088, 5.094]}, "PBEsol": {"a_b_c_A": [5.15, 5.069, 5.075]}, "LDA": {"a_b_c_A": [5.086, 5.028, 5.036]}, "gap_eV": {"r²SCAN+rVV10": 4.64, "r²SCAN": 4.67, "PBEsol": 4.09, "LDA": 4.03, "HSE06": 5.78}, "last_filled_and_first_empty_levels'_shifts_from_the_polar_phase_eV": {"HSE06": [-0.1, 0.77]}, "lowest_sites_found": [{"what": "anion vacancy", "bonded_sites": ["Hf", "Hf", "Zr", "Zr"], "nearest_dopant_A": 4.0}]}, "non-polar orthorhombic (Pbcn)": {"search": "PET-MAD relaxed 91 starts, of which 90 kept this phase, and r²SCAN+rVV10 refined 18.", "not_found": "In r²SCAN+rVV10 it relaxed to a structure nearer to the polar phase. It ended 0.09 Å rms from the pure polar phase, with 0 atoms over 0.7 Å from its sites, and 6% of the way to another variant of it. That end lies at +0.4 meV per formula unit from the polar phase."}}, "r²SCAN+rVV10_structure_of_the_polar_phase": {"cell_A": [[10.515, 0.0, 0.0], [0.0, 10.103, 0.0], [0.0, 0.0, 10.174]], "fractional_positions": {"Yb": "0.0130 0.0057 0.0020; 0.2316 0.5184 0.2587", "Hf": "0.0158 0.0099 0.4982; 0.9815 0.2408 0.7496; 0.0155 0.5092 0.5031; 0.9838 0.7422 0.2498; 0.2647 0.2415 0.5013; 0.2661 0.7440 0.5021; 0.5016 0.2365 0.2596; 0.4855 0.2413 0.7513; 0.5139 0.5094 0.9972; 0.5135 0.5115 0.4967; 0.4836 0.7422 0.2487; 0.7338 0.0091 0.7520; 0.7660 0.2420 0.9999; 0.7679 0.2417 0.5020; 0.7669 0.7388 0.9970", "Zr": "0.9840 0.2437 0.2495; 0.0154 0.5087 0.0000; 0.9827 0.7414 0.7508; 0.2343 0.0111 0.2527; 0.2320 0.0059 0.7449; 0.2589 0.2328 0.9824; 0.2342 0.5080 0.7485; 0.2644 0.7416 0.9983; 0.5159 0.0080 0.0031; 0.5162 0.0061 0.5026; 0.4852 0.7409 0.7502; 0.7403 0.0067 0.2499; 0.7326 0.5109 0.2493; 0.7326 0.5073 0.7484; 0.7664 0.7427 0.5003", "O": "0.1414 0.1498 0.1263; 0.1174 0.1481 0.3756; 0.1310 0.1456 0.6219; 0.1192 0.1478 0.8670; 0.0735 0.4040 0.1752; 0.1773 0.4085 0.4421; 0.0629 0.4113 0.6849; 0.1868 0.4112 0.9349; 0.1266 0.6548 0.1238; 0.1145 0.6495 0.3792; 0.1347 0.6443 0.6249; 0.1159 0.6403 0.8736; 0.0686 0.9130 0.1964; 0.1871 0.9158 0.4371; 0.0643 0.9099 0.6770; 0.1872 0.9058 0.9217; 0.3851 0.1407 0.1268; 0.3712 0.1103 0.3753; 0.3849 0.1091 0.6244; 0.3676 0.1004 0.8728; 0.4184 0.3531 0.4073; 0.3158 0.3374 0.6798; 0.4282 0.3423 0.9279; 0.3846 0.6066 0.1240; 0.3710 0.6173 0.3799; 0.3831 0.6045 0.6250; 0.3668 0.6062 0.8742; 0.3217 0.8488 0.1747; 0.4332 0.8446 0.4274; 0.3188 0.8397 0.6775; 0.4369 0.8395 0.9309; 0.6383 0.1443 0.1287; 0.6217 0.1432 0.3808; 0.6354 0.1456 0.6290; 0.6136 0.1445 0.8787; 0.5530 0.4080 0.1750; 0.6741 0.4039 0.4246; 0.5632 0.4071 0.6734; 0.6789 0.4075 0.9280; 0.6317 0.6446 0.1246; 0.6153 0.6449 0.3742; 0.6317 0.6422 0.6230; 0.6171 0.6439 0.8747; 0.5659 0.9144 0.1843; 0.6845 0.9098 0.4309; 0.5663 0.9107 0.6817; 0.6829 0.9110 0.9324; 0.8810 0.1130 0.1294; 0.8678 0.1068 0.3782; 0.8835 0.1049 0.6249; 0.8606 0.1110 0.8719; 0.8141 0.3455 0.1775; 0.9284 0.3441 0.4297; 0.8158 0.3402 0.6778; 0.9335 0.3385 0.9300; 0.8816 0.6059 0.1248; 0.8657 0.6057 0.3744; 0.8826 0.6058 0.6250; 0.8638 0.5996 0.8745; 0.8185 0.8405 0.1754; 0.9329 0.8416 0.4298; 0.8138 0.8406 0.6808; 0.9289 0.8299 0.9262"}}, "run_times": ["one phase's search with PET-MAD, and its r²SCAN+rVV10 relaxations in our DFT code, 20 runs (95 atoms): 591 to 3,586 s each on 8 vCPUs (AMD EPYC).", "tighter r²SCAN+rVV10 relaxations of the phases in our DFT code, 12 runs (95 atoms): 54 to 172 s each on 8 vCPUs (AMD EPYC, Intel Xeon).", "r²SCAN+rVV10 single points in our DFT code, with a search for lower electronic states and Bader charges (95 atoms): 1,720 s on 16 vCPUs (AMD EPYC).", "the phases, bands and saddle relaxed again in r²SCAN, in our DFT code, with steps from PET-MAD (95 atoms): 2,175 s on 8 vCPUs (AMD EPYC).", "tighter r²SCAN relaxations of the phases in our DFT code (95 atoms): 304 s on 8 vCPUs (AMD EPYC).", "r²SCAN single points in our DFT code, with a search for lower electronic states (95 atoms): 298 s on 16 vCPUs (AMD EPYC).", "the phases, bands and saddle relaxed again in PBEsol, in our DFT code, with steps from PET-MAD (95 atoms): 1,351 s on 8 vCPUs (AMD EPYC).", "tighter PBEsol relaxations of the phases in our DFT code (95 atoms): 237 s on 8 vCPUs (Intel Xeon).", "PBEsol single points in our DFT code, with a search for lower electronic states (95 atoms): 265 s on 16 vCPUs (Intel Xeon).", "the phases, bands and saddle relaxed again in LDA, in our DFT code, with steps from PET-MAD (95 atoms): 2,202 s on 8 vCPUs (AMD EPYC).", "tighter LDA relaxations of the phases in our DFT code (95 atoms): 302 s on 8 vCPUs (Intel Xeon).", "LDA single points in our DFT code, with a search for lower electronic states (95 atoms): 280 s on 16 vCPUs (AMD EPYC).", "HSE06 single points in our DFT code, with a search for lower electronic states (95 atoms): 74 s on one H200.", "r²SCAN+rVV10 single points in our DFT code, with a search for lower electronic states, 2 runs (95 atoms): 122 to 194 s each on 16 vCPUs (AMD EPYC)."]}